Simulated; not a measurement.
{"property": "adsorption energy", "adsorbate": "tBuCOOH", "adsorbate_name": "pivalic acid", "adsorbate_formula": "C5H10O2", "surface": "TiN(111), with a full layer of NH in the places of the next N", "series": ["Adsorption of the carboxylic acids, RCOOH, on TiN(111), with a full layer of NH in the places of the next N, changing the group R", "Adsorption of tBuCOOH on TiN(111), changing how the surface is ended"], "definition": "The energy of the slab with one adsorbate, less those of the relaxed clean slab and the free adsorbate, so that a negative one means binding. It has no zero-point, thermal or spin–orbit term.", "method": "Plane-wave PAW DFT, with a dipole correction and Gaussian smearing of 0.2 eV, extrapolated to none. r²SCAN+rVV10 relaxed the slabs at a cutoff of 570 eV with a shifted 2×2 mesh, and their energies are single points with a shifted 3×3 mesh. rev-vdW-DF2 and vdW-DF2 each relaxed the lowest structure and its references again, with no search of its own (so a looser form may be lower in it) and with the slab scaled to its own lattice, at 510 eV (570 for vdW-DF2). The free adsorbate is in a box, at Γ with 0.01 eV of smearing, relaxed from a conformer that the learned potential OrbMol chose. The DFT code's cutoffs are the middle of a smooth edge, and its single points have its search for lower electronic states. The slab's runs have no spin.", "slab": "The slab was cut from the bulk crystal, with 7 atomic layers, of which 4 are Ti. The lowest 3 are held at the bulk's places. A held layer of O covers its back. Its cell has 48 Ti, 48 N, 12 H and 12 O, and one adsorbate on one side, which is 1.08 per nm².", "search": "The learned potential PET-MAD with D3 and another learned potential proposed poses from 240 starts and 48 further moves. DFT took a few steps in 10 trials, and went on to relax 5. The search was for the whole molecule, and didn't look for its reactions, whose products may lie much lower. Starts were put in contact, so a barrier may lie between the gas and a structure here.", "known_errors": "This sort of face wasn't checked against measurements. On others r²SCAN+rVV10 mostly bound small adsorbates too strongly, with mean errors of 23% for atoms, radicals and CO on bare metals, 31% for other molecules there and 41% on bare conducting compounds. Against the RPA on its own structures, on Cu, Ru, Mo and TiN, r²SCAN+rVV10 bound molecules more strongly by 0.42 eV on average (44%, in 38 cases), and atoms and radicals by 0.45 eV (12%, in 17). rev-vdW-DF2 did so by 21% and 13%. In 70 random cases, two searches that were at least as thorough as this one differed by over 0.05 eV in five (by up to 1.2 eV, or about 50%), and in a sixth only one of them found a minimum with the molecule whole. So a lower structure is missed in a few per cent or more. In 25 cases, 1.3 to 2 times the area moved the energy by 0.02 eV on average (1%), and 0.19 at most. On ten metallic faces two more held layers moved CO's and O's energies by 0.06 eV on average (2%), and by 0.13 at most.", "notes": ["The full, ordered layer is an idealised ending."], "adsorption_energy_eV": {"r²SCAN+rVV10": -0.67, "rev-vdW-DF2": -0.56, "vdW-DF2": -0.48}, "agreement": "The 3 functionals agree on the sign. They span 0.19 eV, or 28% of r²SCAN+rVV10's value.", "log10_of_the_desorption_rate_per_s": {"about": "Only an estimate, which takes the binding energy for the barrier. Its prefactor of 1e16 per second is assumed, and could be off by two or three powers of ten. Each 0.1 eV of error in the energy is about another, and r²SCAN+rVV10 mostly binds too strongly, so the true rate is probably higher, and may lie outside the range. A reaction may come first.", "150 °C": {"r²SCAN+rVV10": 8, "range_over_the_functionals": [8, 10]}, "300 °C": {"r²SCAN+rVV10": 10, "range_over_the_functionals": [10, 12]}}, "in_r²SCAN+rVV10": {"geometry": {"about": "A bond here is a distance within 0.4 Å of the sum of two covalent radii, or 0.3 Å with H.", "binding": "No atom of it is within bonding distance of the surface. It donates 1 hydrogen bond and accepts 2 hydrogen bonds.", "hydrogen_bonds_ang": [{"adsorbate O–H···N": 1.91}, {"surface N–H···O": 2.07}, {"surface N–H···O": 2.24}], "height_of_its_lowest_O_over_the_outermost_N_ang": 2.43, "its_most_changed_bonds_free_and_adsorbed_ang": {"O–H": [[0.968, 0.996]], "C–O": [[1.357, 1.337], [1.205, 1.215]]}, "largest_move_in_the_slab_but_for_H_ang": {"Ti": 0.05}, "shortest_distance_to_its_periodic_images_ang": 6.63}, "parts_of_the_energy_eV": {"straining_the_slab": 0.15, "straining_the_adsorbate": 0.07, "joining_the_two_in_those_shapes": -0.89}, "rVV10's_term_within_the_whole_eV": -0.34, "bader_charges_e": {"net_on_the_adsorbate's_atoms": -0.04, "at_its_closest_bonds_before_and_after": {"adsorbate H (which had bonds to 1 O)": [0.59, 0.63], "surface N (which had bonds to 1 H and 3 Ti)": [-1.45, -1.52], "adsorbate O (which had bonds to 1 C)": [-1.23, -1.24], "surface H (which had bonds to 1 N)": [0.35, 0.41]}}, "dipole_of_the_free_adsorbate_debye": 1.76, "work_function_clean_and_covered_eV": [2.49, 2.6], "d_band_centre_of_the_clean_site_from_the_fermi_level_eV": {"Ti": 1.08}, "other_relaxed_structures": [{"binding": "No atom of it is within bonding distance of the surface. It donates 1 hydrogen bond and accepts 1 hydrogen bond.", "energy_from_the_same_zero_eV": -0.66}, {"binding": "No atom of it is within bonding distance of the surface. It donates 1 hydrogen bond and accepts 2 hydrogen bonds.", "energy_from_the_same_zero_eV": -0.63}], "structure": {"about": "In Å, from the slab's nearest atom, with z along the outward normal.", "cell_ang": [[10.347, 0.0, 0.0], [-5.174, 8.961, 0.0], [0.0, 0.0, 31.0]], "adsorbate": ["C -0.90 2.64 4.14", "C 0.37 2.30 3.36", "C 1.40 1.64 4.27", "C 0.95 3.58 2.74", "C 0.05 1.36 2.20", "O 0.74 0.41 1.89", "O -1.03 1.74 1.51", "H -1.36 1.74 4.56", "H -1.64 3.13 3.51", "H -0.65 3.31 4.97", "H 1.65 2.32 5.09", "H 1.02 0.71 4.69", "H 2.31 1.40 3.72", "H 0.22 4.08 2.11", "H 1.26 4.26 3.53", "H 1.83 3.35 2.13", "H -1.04 1.27 0.64"], "nearest_atoms_of_the_slab": ["H 0.00 0.00 0.00", "N -0.39 0.33 -0.89", "H -3.08 1.87 0.10", "H -0.41 3.34 0.08", "H 2.19 4.80 0.10", "N -2.98 1.82 -0.91", "H 2.18 1.71 0.10", "N -0.38 3.32 -0.93", "H 2.16 -1.15 0.10", "Ti -2.09 0.33 -1.94", "H -0.40 6.30 0.10", "Ti 0.48 1.83 -1.98", "H -2.97 -1.20 0.11", "N 2.20 4.80 -0.91", "N 2.20 1.81 -0.91", "N -2.97 -1.18 -0.90", "Ti -2.11 3.32 -1.99", "N 2.19 -1.17 -0.92", "H 4.77 3.29 0.10", "H -0.36 -2.65 0.10", "N -0.39 6.30 -0.91", "H -2.98 4.80 0.10", "N -1.25 1.81 -3.21"]}}, "as_the_other_functionals_relaxed_it": {"rev-vdW-DF2": {"lattice_longer_by_percent": 0.1, "distance_from_its_H_to_Ti_ang": 2.92}, "vdW-DF2": {"lattice_longer_by_percent": 2.5, "binding": "No atom of it is within bonding distance of the surface. It donates 1 hydrogen bond and accepts 1 hydrogen bond.", "distance_from_its_H_to_H_ang": 1.97}}, "orbital_levels_from_the_vacuum_eV": {"about": "An empty level within 1.2 eV of the vacuum is left out.", "r²SCAN+rVV10": {"free_adsorbate": {"highest_filled": -6.61}}}, "runs_below": "They are those on the slab with its adsorbate, and any that ran out of memory. The references' had like inputs, and are left out with their warnings. The first steps were stopped after six on purpose, which the DFT code can call a failure.", "run_times": ["relaxations with a learned potential, and not DFT (137 atoms): 42 s on one shared H100.", "search for poses with the learned potential PET-MAD-S 1.6.0 and D3 (137 atoms): 1,428 s on 16 vCPUs (AMD EPYC).", "r²SCAN+rVV10 first steps from several poses in the DFT code, 3 runs (137 atoms): 952 to 2,547 s each on 8 vCPUs (AMD EPYC, Intel Xeon).", "r²SCAN+rVV10 relaxation, 5 runs (137 atoms): 870 to 1,940 s each on 8 vCPUs (AMD EPYC, Intel Xeon).", "run in the DFT code that needed more memory, 2 runs: 398 to 2,318 s each on 8 vCPUs (AMD EPYC, Intel Xeon).", "r²SCAN+rVV10 single point (137 atoms): 979 s on 16 vCPUs (Intel Xeon).", "r²SCAN+rVV10 single point, 2 runs (137 atoms): 444 to 744 s each on 8 vCPUs (AMD EPYC).", "rev-vdW-DF2 relaxation (137 atoms): 611 s on 8 vCPUs (AMD EPYC).", "rev-vdW-DF2 single point (137 atoms): 473 s on 8 vCPUs (Intel Xeon).", "vdW-DF2 relaxation (137 atoms): 1,191 s on 8 vCPUs (Intel Xeon).", "vdW-DF2 single point (137 atoms): 111 s on 16 vCPUs (Intel Xeon)."]}